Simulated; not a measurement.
{"material": "Fd-3m SrPd₂(100) on Pnma HfSi(110)", "family": "joints between two conductors", "design": {"substrate": "HfSi", "film": "SrPd2", "fit": 1}, "method": "One abrupt interface between two stoichiometric slabs in vacuum, at 0 K, with the film strained to the substrate. Indices are on the axes of each space group's standard setting. Each crystal was relaxed beforehand in r²SCAN+rVV10 in VASP. The learned potential PET-MAD ranked its faces and endings, and with D3 chose the arrangement, and but for magnetic metals and some other magnets set the film's thinning and inner displacements and each slab's far face, which DFT holds as they are. r²SCAN+rVV10 in our DFT code (PAW, 480 eV, dipole correction) relaxed up to 6 Å on each side of the interface, and the same atoms of each slab alone, for up to three pairs of endings. The values are those of the pair with the highest work of separation less the cost of its two cuts, which is the potential's less what the bare slabs gain in DFT.", "check_against_measurements": {"summary": "The works were compared with published values for 30 pairs. The 6 pairs of solid elements, whose values rest on estimated surface energies, were 0.27 J/m² off (root mean square), but the 24 of a metal on a carbide, nitride or boride, mostly measured as liquid drops and then raised by 28% (the median by which the solid metals' calculated surface energies exceed their liquids' measured surface tensions), were 1.3 J/m² too high on average, and their differences hardly beat predicting none (1.15 against 1.26 J/m²). The work functions of 41 faces, nearly all of elements, were 0.31 eV off, and 0.11 eV too low on average. Works between other compounds, and the distance, are unchecked. About a fifth of the library was added after this comparison: most of its magnets, ordered alloys and semimetals, every crystal of over 24 atoms, and those with Pr, Nd or a noble gas.", "properties": {"work of separation": {"bar": "missed, with an error in a change of 1.18 J/m², against a bar of 0.45 and 1.44 for predicting no change", "least_change_taken_as_resolved": "1.45 J/m²"}, "contact potential": {"bar": "missed, with an error in a change of 0.41 eV, against a bar of 0.30 and 0.82 for predicting no change", "least_change_taken_as_resolved": "0.45 eV"}}}, "warnings": ["Nothing tests how far the two crystals would react in time, or whether this interface could be grown. Other faces, endings or oxygen contents can give very different values."], "caution": "Some of these results are doubtful; see the notes after them.", "substrate": {"formula": "HfSi", "space_group": "Pnma", "lattice_lengths_A": [6.853, 3.761, 5.218], "face": "(110)", "cells_in_the_ending": 1, "outer_planes_before_relaxing": "Hf, Si₂ at 0.6 Å, Hf at 1.2 Å, Hf at 1.6 Å", "on_the_relaxed_bare_face": "each element's outermost atom lies at a depth of 0.0 Å for Hf and 0.1 Å for Si", "bare_work_function_eV": 3.79}, "film": {"formula": "SrPd2", "space_group": "Fd-3m", "lattice_lengths_A": [7.834, 7.834, 7.834], "face": "(100)", "cells_in_the_ending": 1, "outer_planes_before_relaxing": "Pd₂, Sr at 1.0 Å, Pd₂ at 2.0 Å, Sr at 2.9 Å", "on_the_relaxed_bare_face": "each element's outermost atom lies at a depth of 0.0 Å for Pd and 0.3 Å for Sr", "note": "The lattice lengths are the unstrained crystal's, and the bare levels the strained film's.", "bare_work_function_eV": 3.84}, "fit": "4 cells of SrPd₂(100) on 3 of HfSi(110), with [001] along [1-10], in 122.4 Å² and 156 atoms; the film is strained by −0.1% and −0.2% in the plane and +0.3% along its normal", "values": {"work_of_separation_J_per_m2": 2.47, "shortest_distance_across_A": 2.27, "contact_potential_eV": 0.05}, "standard_errors": {"work_of_separation_J_per_m2": 0.01, "contact_potential_eV": 0.15}, "definitions": {"work_of_separation_J_per_m2": "The energy to part the interface into two relaxed slabs, with the film still strained.", "shortest_distance_across_A": "The shortest distance between an atom of the substrate and one of the film.", "contact_potential_eV": "The film's work function less the substrate's, on the bare faces that join.", "standard_errors": "Rough allowances for tied endings, a field in a slab, charge in r²SCAN's bands or a semimetal's gap on the k-mesh. They aren't statistical, and leave out the method's own error."}, "search": ["the learned potential PET-MAD, with D3's dispersion, relaxed 128 placings of 6 pairs of endings, and has a work of separation of 2.67 J/m² for this one", "HfSi ends, before relaxing and in one cell of its face, in Hf, Si₂ at 0.6 Å, Hf at 1.2 Å, Hf at 1.6 Å", "SrPd₂ ends, before relaxing and in one cell of its face, in Pd₂, Sr at 1.0 Å, Pd₂ at 2.0 Å, Sr at 2.9 Å"], "other_endings": ["in the same DFT with HfSi ending in Si, Hf at 0.4 Å, Hf at 0.9 Å, Si₂ at 1.5 Å (the cut goes through a plane of Si₂, and leaves it partly filled, with Si), which ranks 0.06 J/m² behind: contact potential −0.25 eV and work of separation 2.45 J/m², with a bare work function of 4.09 eV for HfSi and Pd–Si nearest across (its joined cell's furthest atom, of Pd, moved 1.68 Å; less sure, for a rearranged joined cell and the start of a reaction or of mixing)", "in the same DFT with HfSi ending in Si, Hf at 0.4 Å, Hf at 0.9 Å, Si₂ at 1.5 Å (the cut goes through a plane of Si₂, and leaves it partly filled, with Si) and SrPd₂ ending in Pd, Sr at 1.0 Å, Pd₂ at 2.0 Å, Sr at 2.9 Å (the cut goes through a plane of Pd₂, and leaves it partly filled, with Pd), which ranks 0.35 J/m² behind: contact potential −0.95 eV and work of separation 2.28 J/m², with a bare work function of 4.09 eV for HfSi, a bare work function of 3.14 eV for SrPd₂ and Pd–Si nearest across (its joined cell's furthest atom, of Sr, moved 1.96 Å; less sure, for a rearranged joined cell)", "another pair of endings ties with the first, in this ranking or in the potential's alone, so its values could have come first"], "bonding": "shortest distance across 2.27 Å (Pd–Si, the film's atom first); contacts within 1.17 times their covalent radii and 0.7 Å of both atoms' shortest: Pd–Si 6.5 per nm² at 2.27–2.62 Å, Pd–Hf 8.2 per nm² at 2.51–3.45 Å, Sr–Si 1.6 per nm² at 3.29–3.37 Å, Sr–Hf 2.5 per nm² at 3.35–3.90 Å", "structure": {"cell_A": [[0.0, 7.817, 0.0], [-15.654, 0.0, 0.0], [0.0, 0.0, 36.0]], "symbols": "Hf Si Si Hf Hf Si Si Hf Hf Si Si Hf Hf Si Si Hf Hf Si Si Hf Hf Si Si Hf Hf Si Si Hf Hf Si Si Hf Hf Si Si Hf Hf Si Si Hf Hf Si Si Hf Hf Si Si Hf Hf Si Si Hf Hf Si Si Hf Hf Si Si Hf Hf Si Si Hf Hf Si Si Hf Hf Si Si Hf Hf Si Si Hf Hf Si Si Hf Hf Si Si Hf Sr Pd Pd Sr Pd Pd Sr Pd Pd Sr Pd Pd Sr Pd Pd Sr Pd Pd Sr Pd Pd Sr Pd Pd Sr Pd Pd Sr Pd Pd Sr Pd Pd Sr Pd Pd Sr Pd Pd Sr Pd Pd Sr Pd Pd Sr Pd Pd Sr Pd Pd Sr Pd Pd Sr Pd Pd Sr Pd Pd Sr Pd Pd Sr Pd Pd Sr Pd Pd Sr Pd Pd", "substrate_atoms": 84, "positions_from_the_learned_potential_A": [[-9.88, 3.13, 6.55], [-7.28, 2.28, 6.65], [-9.73, 5.71, 6.9], [-7.2, 4.87, 7.55], [-8.49, 0.09, 7.97], [-5.92, 7.13, 8.22], [-8.52, 2.65, 8.7], [-5.86, 1.86, 9.09], [-9.81, 4.86, 9.57], [-7.11, 4.05, 10.06], [-9.75, 7.43, 10.28], [-7.19, 6.63, 10.7], [-8.48, 1.8, 11.23], [-5.94, 1.0, 11.65], [-8.56, 4.42, 11.91], [-5.86, 3.6, 12.33], [-9.8, 6.59, 12.89], [-7.13, 5.79, 13.29], [-9.74, 1.36, 13.56], [-7.19, 0.53, 14.02], [-8.5, 3.58, 14.42], [-5.89, 2.76, 14.83], [-8.54, 6.13, 15.35], [-5.91, 5.31, 15.66], [-9.78, 0.59, 16.11], [-7.08, 7.52, 16.74], [-9.79, 3.28, 16.78], [-7.27, 2.33, 16.93], [-4.66, 3.13, 6.55], [-2.06, 2.28, 6.65], [-4.51, 5.71, 6.9], [-1.99, 4.87, 7.55], [-3.27, 0.09, 7.97], [-0.7, 7.13, 8.22], [-3.3, 2.65, 8.7], [-0.64, 1.86, 9.09], [-4.59, 4.86, 9.57], [-1.9, 4.05, 10.06], [-4.53, 7.43, 10.28], [-1.97, 6.63, 10.7], [-3.26, 1.8, 11.23], [-0.73, 1.0, 11.65], [-3.34, 4.4, 11.91], [-0.64, 3.59, 12.34], [-4.59, 6.58, 12.87], [-1.93, 5.79, 13.26], [-4.5, 1.32, 13.54], [-1.97, 0.52, 14.02], [-3.27, 3.54, 14.44], [-0.72, 2.73, 14.85], [-3.31, 6.04, 15.31], [-0.63, 5.3, 15.51], [-4.58, 0.49, 16.09], [-1.85, 7.37, 16.64], [-4.64, 3.14, 16.92], [-2.15, 2.21, 16.98], [-15.1, 3.13, 6.55], [-12.5, 2.28, 6.65], [-14.95, 5.71, 6.9], [-12.42, 4.87, 7.55], [-13.71, 0.09, 7.97], [-11.14, 7.13, 8.22], [-13.74, 2.65, 8.7], [-11.08, 1.86, 9.09], [-15.03, 4.86, 9.57], [-12.33, 4.05, 10.06], [-14.97, 7.43, 10.28], [-12.41, 6.63, 10.7], [-13.7, 1.8, 11.23], [-11.16, 1.0, 11.65], [-13.77, 4.41, 11.93], [-11.09, 3.6, 12.37], [-15.02, 6.59, 12.86], [-12.37, 5.81, 13.3], [-14.93, 1.35, 13.55], [-12.4, 0.54, 14.06], [-13.71, 3.57, 14.49], [-11.18, 2.78, 14.93], [-13.75, 6.14, 15.34], [-11.13, 5.39, 15.65], [-15.02, 0.56, 16.07], [-12.41, 7.68, 16.8], [-15.13, 3.17, 16.85], [-12.35, 2.71, 17.35], [-7.58, 3.04, 29.45], [-2.72, 2.1, 28.36], [-4.62, 4.0, 28.35], [-5.63, 1.09, 27.31], [-0.73, 2.08, 26.46], [-2.7, 0.11, 26.47], [-3.67, 3.04, 25.42], [-6.61, 2.07, 24.47], [-4.65, 0.11, 24.47], [-5.64, 4.98, 23.45], [-4.65, 2.11, 22.49], [-2.68, 4.05, 22.53], [-3.68, 6.93, 21.52], [-2.63, 2.18, 20.56], [-4.54, 4.13, 20.57], [-5.58, 1.21, 19.56], [-0.45, 1.92, 18.82], [-2.72, 0.25, 18.7], [-15.41, 3.04, 29.45], [-10.55, 2.1, 28.36], [-12.45, 4.0, 28.35], [-13.46, 1.09, 27.31], [-8.56, 2.08, 26.46], [-10.53, 0.11, 26.47], [-11.5, 3.04, 25.42], [-14.43, 2.07, 24.47], [-12.48, 0.11, 24.47], [-13.42, 5.0, 23.5], [-12.56, 2.07, 22.56], [-10.53, 3.98, 22.56], [-11.31, 6.68, 21.4], [-10.65, 1.91, 20.77], [-12.33, 3.91, 20.46], [-13.63, 0.69, 19.7], [-8.99, 2.25, 18.78], [-10.84, 0.33, 18.6], [-11.49, 6.95, 29.45], [-6.64, 6.01, 28.36], [-8.53, 0.09, 28.35], [-9.54, 5.0, 27.31], [-4.64, 5.98, 26.46], [-6.61, 4.01, 26.47], [-7.59, 6.95, 25.42], [-10.52, 5.98, 24.47], [-8.56, 4.02, 24.47], [-9.54, 1.05, 23.46], [-8.52, 5.99, 22.48], [-6.6, 0.16, 22.49], [-7.72, 3.22, 21.42], [-6.53, 6.05, 20.51], [-8.56, 0.18, 20.54], [-8.97, 5.59, 18.67], [-4.9, 6.42, 18.16], [-6.21, 4.15, 18.5], [-3.67, 6.95, 29.45], [-14.46, 6.01, 28.36], [-0.71, 0.09, 28.35], [-1.72, 5.0, 27.31], [-12.47, 5.98, 26.46], [-14.44, 4.01, 26.47], [-15.41, 6.95, 25.42], [-2.69, 5.98, 24.47], [-0.73, 4.02, 24.47], [-1.74, 1.1, 23.47], [-0.74, 5.94, 22.55], [-14.45, 0.07, 22.58], [-15.42, 3.11, 21.58], [-14.36, 5.86, 20.71], [-0.81, 0.02, 20.69], [-1.74, 5.11, 19.12], [-12.25, 5.71, 18.29], [-14.32, 4.04, 18.78]], "relaxed_positions_A": [[-9.88, 3.13, 6.55], [-7.28, 2.28, 6.65], [-9.73, 5.71, 6.9], [-7.2, 4.87, 7.55], [-8.49, 0.09, 7.97], [-5.92, 7.13, 8.22], [-8.52, 2.65, 8.7], [-5.86, 1.86, 9.09], [-9.81, 4.86, 9.57], [-7.11, 4.05, 10.06], [-9.75, 7.43, 10.28], [-7.19, 6.63, 10.7], [-8.48, 1.8, 11.23], [-5.94, 1.0, 11.65], [-8.57, 4.43, 11.93], [-5.88, 3.61, 12.35], [-9.79, 6.62, 12.9], [-7.14, 5.82, 13.31], [-9.73, 1.4, 13.58], [-7.18, 0.56, 14.04], [-8.49, 3.63, 14.48], [-5.9, 2.8, 14.86], [-8.53, 6.2, 15.38], [-5.91, 5.34, 15.67], [-9.78, 0.66, 16.15], [-7.03, 7.58, 16.76], [-9.81, 3.36, 16.83], [-7.25, 2.41, 17.01], [-4.66, 3.13, 6.55], [-2.06, 2.28, 6.65], [-4.51, 5.71, 6.9], [-1.99, 4.87, 7.55], [-3.27, 0.09, 7.97], [-0.7, 7.13, 8.22], [-3.3, 2.65, 8.7], [-0.64, 1.86, 9.09], [-4.59, 4.86, 9.57], [-1.9, 4.05, 10.06], [-4.53, 7.43, 10.28], [-1.97, 6.63, 10.7], [-3.26, 1.8, 11.23], [-0.73, 1.0, 11.65], [-3.35, 4.41, 11.92], [-0.65, 3.59, 12.35], [-4.57, 6.61, 12.87], [-1.93, 5.8, 13.27], [-4.5, 1.37, 13.55], [-1.96, 0.55, 14.03], [-3.26, 3.58, 14.47], [-0.71, 2.77, 14.87], [-3.31, 6.09, 15.33], [-0.64, 5.32, 15.54], [-4.56, 0.58, 16.08], [-1.83, 7.4, 16.67], [-4.6, 3.19, 16.92], [-2.1, 2.22, 17.0], [-15.1, 3.13, 6.55], [-12.5, 2.28, 6.65], [-14.95, 5.71, 6.9], [-12.42, 4.87, 7.55], [-13.71, 0.09, 7.97], [-11.14, 7.13, 8.22], [-13.74, 2.65, 8.7], [-11.08, 1.86, 9.09], [-15.03, 4.86, 9.57], [-12.33, 4.05, 10.06], [-14.97, 7.43, 10.28], [-12.41, 6.63, 10.7], [-13.7, 1.8, 11.23], [-11.16, 1.0, 11.65], [-13.77, 4.42, 11.94], [-11.11, 3.61, 12.39], [-15.0, 6.61, 12.87], [-12.37, 5.83, 13.33], [-14.92, 1.37, 13.57], [-12.38, 0.57, 14.09], [-13.72, 3.61, 14.53], [-11.17, 2.83, 14.96], [-13.76, 6.17, 15.4], [-11.12, 5.43, 15.69], [-15.02, 0.61, 16.09], [-12.4, 7.69, 16.83], [-15.12, 3.18, 16.9], [-12.38, 2.7, 17.34], [-7.57, 3.04, 29.54], [-2.72, 2.09, 28.44], [-4.61, 3.99, 28.44], [-5.62, 1.08, 27.39], [-0.73, 2.07, 26.55], [-2.69, 0.1, 26.55], [-3.67, 3.03, 25.5], [-6.6, 2.06, 24.56], [-4.64, 0.1, 24.56], [-5.65, 4.98, 23.55], [-4.65, 2.08, 22.59], [-2.67, 4.04, 22.63], [-3.67, 6.93, 21.61], [-2.63, 2.18, 20.66], [-4.57, 4.1, 20.73], [-5.55, 1.23, 19.62], [-0.47, 1.96, 18.89], [-2.68, 0.26, 18.75], [-15.4, 3.04, 29.54], [-10.55, 2.09, 28.44], [-12.44, 3.99, 28.44], [-13.45, 1.08, 27.39], [-8.55, 2.07, 26.55], [-10.52, 0.1, 26.55], [-11.5, 3.03, 25.5], [-14.43, 2.06, 24.56], [-12.47, 0.1, 24.56], [-13.42, 5.0, 23.58], [-12.55, 2.04, 22.63], [-10.53, 3.97, 22.63], [-11.31, 6.68, 21.46], [-10.65, 1.92, 20.82], [-12.37, 3.91, 20.57], [-13.63, 0.7, 19.72], [-9.08, 2.21, 18.76], [-10.85, 0.29, 18.64], [-11.49, 6.94, 29.54], [-6.63, 6.0, 28.44], [-8.53, 0.08, 28.44], [-9.54, 4.99, 27.39], [-4.64, 5.98, 26.55], [-6.61, 4.01, 26.55], [-7.58, 6.94, 25.5], [-10.52, 5.97, 24.56], [-8.56, 4.01, 24.56], [-9.53, 1.05, 23.54], [-8.52, 5.97, 22.55], [-6.59, 0.16, 22.57], [-7.72, 3.2, 21.47], [-6.51, 6.06, 20.59], [-8.53, 0.19, 20.61], [-8.87, 5.65, 18.69], [-5.02, 6.58, 18.1], [-6.04, 4.18, 18.54], [-3.66, 6.94, 29.54], [-14.46, 6.0, 28.44], [-0.7, 0.08, 28.44], [-1.71, 4.99, 27.39], [-12.47, 5.98, 26.55], [-14.44, 4.01, 26.55], [-15.41, 6.94, 25.5], [-2.69, 5.97, 24.56], [-0.73, 4.01, 24.56], [-1.72, 1.09, 23.57], [-0.74, 5.94, 22.62], [-14.44, 0.07, 22.65], [-15.42, 3.1, 21.64], [-14.39, 5.88, 20.75], [-0.8, 0.02, 20.74], [-1.76, 5.13, 19.17], [-12.26, 5.72, 18.35], [-14.3, 4.06, 18.82]], "largest_force_eV_per_A": 0.033}, "notes_on_the_results": {"warnings": ["The joined cell has rearranged, moving an atom of Sr in SrPd₂ by 1.3 Å, and another search could end elsewhere."]}, "run_times": ["structure search with the learned potential PET-MAD and D3 (156 atoms): 692 s on 16 vCPUs (AMD EPYC).", "r²SCAN+rVV10 relaxation of a slab in our DFT code, 7 runs (72 to 156 atoms): 69 to 594 s each on 16 vCPUs (AMD EPYC, Intel Xeon).", "r²SCAN+rVV10 single point of a slab in our DFT code, 7 runs (72 to 156 atoms): 37 to 450 s each on 16 vCPUs (AMD EPYC)."]}